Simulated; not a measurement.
{"formula": "Ca3SnBr8", "space_group": "R-3m", "property": "band gap", "method": {"name": "HSE06, without phonons or spin–orbit coupling, but for the values that name the coupling", "program": "dft", "known_error": "In our tests on 31 oxides and halides of Zn, Cd, Ga, In, Ge, Sn or Sb, HSE06's gap was nearly always narrower than the measured one, by 0.55 eV on average."}, "notes": ["HSE06's band edges were sought on its k-mesh, at points where the ground state's bands lie at or near their edges, and where its own levels pointed to a narrower gap. So a place that symmetry doesn't fix is usually taken from those bands, and is only rough.", "The change that spin–orbit coupling makes to the gap is from HSE06 made self-consistent with it.", "Coordinates of k are in the reciprocal axes of the conventional cell."], "values": {"band_gap_eV": 3.05, "gap_type": "indirect", "valence_top_at": "near k = (0.33, 0.33, 1.29)", "conduction_bottom_at": "zone-boundary point k = (0, 0, 1.5)", "least_direct_gap_eV": 3.27, "least_direct_gap_at": "zone-boundary point k = (0, 0, 1.5)", "band_gap_with_spin_orbit_eV": 2.99, "least_direct_gap_with_spin_orbit_eV": 3.19}, "structure": {"cell": {"a": 4.239, "c": 75.363}, "sites": [["Ca", "3a", 0, 0, 0], ["Ca", "6c", 0, 0, 0.0827], ["Sn", "3b", 0, 0, 0.5], ["Br", "6c", 0, 0, 0.1893], ["Br", "6c", 0, 0, 0.2713], ["Br", "6c", 0, 0, 0.3539], ["Br", "6c", 0, 0, 0.4366]], "relaxed_in": "r²SCAN+rVV10", "starting_structure": "a calculated one, made by putting other elements into a structure from the Materials Project or the Crystallography Open Database and relaxing it with the learned potential PET-OMat"}, "ground_state": {"method": "r²SCAN+rVV10", "program": "dft", "energy_above_hull_meV_per_atom": 14, "band_gap_eV": 2.56, "band_gap_with_spin_orbit_eV": 2.5, "magnetic_order": "none"}, "run_times": {"this_property": ["HSE06 single point with band energies, 2 runs (12 atoms): 19 s (16 k-points, bands at 2 k-points) and 43 s (49 k-points, bands at 6 k-points) on 16 vCPUs (Intel Xeon).", "HSE06+SOC single point with band energies (12 atoms, 16 k-points, bands at 2 k-points): 2.7 min on 16 vCPUs (Intel Xeon).", "Together these used 59 vCPU-minutes."]}}